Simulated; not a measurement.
{"formula": "La3Ge7", "space_group": "Cmmm", "property": "electric field gradients and quadrupole couplings", "method": {"name": "r²SCAN", "program": "dft", "known_error": "In our tests on 74 crystals, 83 quadrupole couplings of various elements lay typically 10% from the measured ones, and within 25% four times in five, though small ones can be far off."}, "notes": ["The gradients are for atoms at rest. Vzz is the tensor's principal value of largest size. A coupling is the size of eQVzz/h, for the isotope's tabulated quadrupole moment Q (Stone, IAEA, INDC(NDS)-0833, 2021). A site's number counts its element's sites in the structure's order."], "caution": "Some of these results are doubtful; see the notes after them.", "values": {"sites": {"La1": {"Vzz_1e21_V_per_m2": -3.36, "asymmetry": 0.91, "Vzz_axis": "along a", "isotope": "139La", "quadrupole_coupling_size_MHz": 16.7, "highest_NQR_line_MHz": 3.27}, "La2": {"Vzz_1e21_V_per_m2": -3.71, "asymmetry": 0.39, "Vzz_axis": "along a", "isotope": "139La", "quadrupole_coupling_size_MHz": 18.5, "highest_NQR_line_MHz": 3.9}, "Ge1": {"Vzz_1e21_V_per_m2": 14.1, "asymmetry": 0.06, "isotope": "73Ge", "quadrupole_coupling_size_MHz": 66.7, "highest_NQR_line_MHz": 11.1}, "Ge2": {"Vzz_1e21_V_per_m2": 13.8, "asymmetry": 0.9, "isotope": "73Ge", "quadrupole_coupling_size_MHz": 65.2, "highest_NQR_line_MHz": 10.1}, "Ge3": {"Vzz_1e21_V_per_m2": 12.9, "asymmetry": 0.93, "isotope": "73Ge", "quadrupole_coupling_size_MHz": 60.9, "highest_NQR_line_MHz": 9.4}, "Ge4": {"Vzz_1e21_V_per_m2": -9.46, "asymmetry": 0.1, "isotope": "73Ge", "quadrupole_coupling_size_MHz": 44.8, "highest_NQR_line_MHz": 7.47}}}, "structure": {"cell": {"a": 4.179, "b": 26.193, "c": 4.315}, "sites": [["La", "2a", 0, 0, 0], ["La", "4i", 0, 0.1784, 0], ["Ge", "2c", 0.5, 0, 0.5], ["Ge", "4i", 0, 0.4108, 0], ["Ge", "4j", 0, 0.0899, 0.5], ["Ge", "4j", 0, 0.2788, 0.5]], "relaxed_in": "r²SCAN", "starting_structure": "a guess, made by putting other elements into another crystal's structure, and relaxing or resizing it with learned potentials"}, "ground_state": {"method": "r²SCAN", "program": "dft", "energy_above_hull_meV_per_atom": 141, "magnetic_order": "none"}, "notes_on_the_results": {"notes": ["At Ge1, Ge2, Ge3 and Ge4, a coarser mesh of k-points may change the gradient by up to a quarter, or by 0.04 × 10²¹ V/m² where it is small.", "Where the asymmetry is near 1, Vzz's sign and axis say little."]}, "run_times": {"this_property": ["r²SCAN single point with electric field gradients, 2 runs (10 atoms): 17 s (810 k-points) and 38 s (1,760 k-points) on 16 vCPUs (AMD EPYC)."]}}